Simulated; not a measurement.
{"fragment": "(CH3)2NNH2", "formula": "C2H8N2", "covered_by": "acac*, 4 in the cell, or 2.3 a nm²", "abbreviations": {"acac": "acetylacetonate, C5H7O2"}, "face": "Mo(110)", "about": "Part of a network of reactions for the thermal atomic layer deposition of Mo on itself. The slab was cut from the crystal at rev-vdW-DF2's lattice (a = 3.149 Å), and is 6.7 Å thick, with its lowest 50% of atoms held. In rev-vdW-DF2's tests of this slab with Cl, CO and an adatom, a finer k-mesh than the energies' moved an energy of adsorption by up to 0.03 eV (1.5%), a wider cell (where the site was the same) by 0.02 eV (0.8%), and more held layers by 0.02 eV (0.9%), where the percentages are of those energies' mean size. ", "method": "Plane-wave PAW DFT in our DFT code. rev-vdW-DF2 made the structures and vibrations, from starts that learned potentials proposed, and r²SCAN+rVV10, optB88-vdW and RPBE are single points on those structures. optB88-vdW is close kin to rev-vdW-DF2, so their agreement shows little. RPBE has no dispersion, so it binds large fragments too weakly, to the slab and to each other. A star marks what is adsorbed. Energies are electronic, with no zero-point energy unless they say so. PET-MAD ran with D3 dispersion. The slab is Mo100, with its lowest 50 atoms held, in a cell of 1.75 nm² by 25 Å, with a dipole correction. Its k-mesh is 2×2 shifted for structures and 3×3 for energies, which are extrapolated from a Gaussian smearing of 0.2 eV. Each energy had a search for lower electronic states. rev-vdW-DF2's also tested for a magnet, and the other methods have spin only where it found one. In a bond or a structure the slab's atoms are marked (s) and the layer's (l), and z is from the slab's highest atom under the layer alone. Atoms count as bonded within 1.22 times the sum of their covalent radii plus 0.1 Å, and hollows of different stacking aren't told apart. Wavenumbers are with the slab held still, so by the reduced mass the stretch of a bond to one of its atoms is too low, by up to about half where that atom is much the lighter. The layer is held still too, so the stretch of a heavy atom's bond to one of its light atoms can be several times too low. The layer's copies are spectators, and whatever the equation names is added to them. Every structure has that same count, which stay whole on the slab but are arranged anew, and its energy is taken against the layer alone, as its own search arranged it, which needn't be the lowest way. What is added can squeeze the spectators into the rest of a small cell, which can cost more than on a wide face at this coverage. Only a metal atom that is added, bare or in a complex, may bond to spectators, and not if one of its ligands is their like. Any other bond to one counts as another species, and so as another step. Whether such a layer would form, or last at a process's temperature, isn't tested here.", "the_layer_alone_in_rev-vdW-DF2": {"copies_by_their_bonds": {"C to 1 Mo (×2); C to 2 Mo; O to 2 Mo (×2)": 3, "C to 2 Mo (×3); O to 2 Mo; O to 3 Mo": 1}}, "known_errors": ["Against 9 binding energies of H, O and small molecules on Ru, Rh and Ir, derived from measurements, the mean absolute error was 0.33 eV (29% of the mean size) in rev-vdW-DF2, 0.49 (43%) in r²SCAN+rVV10, 0.33 (29%) in optB88-vdW and 0.29 (25%) in RPBE. In rev-vdW-DF2, all of them were too strong. RPBE's error is mostly that of NH₃ and two alkanes, which it binds too weakly or not at all. In rev-vdW-DF2, 7 differences between them of over 0.2 eV (0.61 on average) were 25% off, and 100% had the right sign. So rev-vdW-DF2 missed our pass mark (0.2 eV and 25%, with differences under 50% off and 85% right in sign). Trends between faces are barely tested. No measured case had a halogen, a precursor or a large ligand, or was on Mo or a compound.", "That check is of clean faces. Among spectators only two values were checked, water's binding among O on Ru and CO's barrier to burning among O on Rh (with 0.44 of a layer, against the measured 0.5), and the mean absolute error was 0.18 eV (20% of the mean size) in rev-vdW-DF2, 0.33 (37%) in r²SCAN+rVV10, 0.18 (21%) in optB88-vdW and 0.27 (30%) in RPBE. These are too few for a pass.", "A lower arrangement may exist. A fragment that is no step's reactant has seldom had such a start.", "Of 161 random states and tops on covered faces, a search twice as long from another seed found one lower by over 0.1 eV for 29 (18%), by 1.12 eV at most, and only a higher one for 25. It found one for 1 of the 2 that had none.", "In 14 random cases with no spin in the narrower cells, VASP's r²SCAN+rVV10 gave the saddles' heights over their two ends within 0.008 eV of this program's on average (1.0% of their mean size), and 0.04 eV at worst."], "search": "The learned potential PET-MAD relaxed 73 starts, and then 48 changes to the lowest. Another learned potential relaxed the lowest again. DFT relaxed 6 of the proposed structures. The given state is from one that was taken from the path of a step.", "reaction": "(CH3)2NNH2(g) → (CH3)2NNH2*", "its_energy_eV": {"covered": {"rev-vdW-DF2": -1.2, "r²SCAN+rVV10": -1.39, "optB88-vdW": -1.19, "RPBE": 0.62, "range": "2.01 eV, 183% of their mean size (0.20 eV without RPBE)", "signs": "differ, but only by RPBE's"}, "clean": {"rev-vdW-DF2": -1.78, "r²SCAN+rVV10": -1.97, "optB88-vdW": -1.8, "RPBE": -0.61}}, "rise_from_the_clean_face_eV": {"rev-vdW-DF2": 0.58, "r²SCAN+rVV10": 0.59, "optB88-vdW": 0.62, "RPBE": 1.23, "range": "0.65 eV, 86% of their mean size (0.04 eV without RPBE)", "signs": "agree"}, "in_rev-vdW-DF2": {"bonded": "N to 1 Mo (×2)", "bonded_on_the_clean_face": "N to 1 Mo (×2)", "bonds_to_the_slab_Å": {"N5–Mo(s)": [2.43], "N10–Mo(s)": [2.29]}, "own_bonds_Å": {"C1–N5": 1.47, "N5–C6": 1.48, "N5–N10": 1.48}, "bader_charge_e": 0.08, "bader_charges_e": {"C1": 0.28, "N5": -0.68, "C6": 0.26, "N10": -0.75}, "work_function_eV": {"the_layer_alone": 3.74, "with_it": 3.33}, "wavenumbers_cm-1": "104 117 152 185 201 261 306 377 436 445 519 596 771 912 976 1070 1076 1100 1166 1191 1281 1341 1384 1400 1425 1442 1463 1562 2759 2870 2895 3018 3043 3060 3160 3282", "to_the_nearest_spectators_Å": ["H11–O(l) 1.88", "H2–H(l) 2.26", "H9–H(l) 2.38"], "structure_Å": "C1 0.00 0.00 2.69; H2 0.62 -0.64 2.02; H3 0.44 -0.09 3.71; H4 -1.04 -0.34 2.69; N5 0.05 1.40 2.23; C6 -0.62 2.24 3.26; H7 -0.17 2.06 4.25; H8 -0.52 3.30 2.97; H9 -1.68 1.98 3.27; N10 1.47 1.77 2.10; H11 1.59 2.77 2.35; H12 2.04 1.21 2.76; Mo(s) -0.71 1.72 -0.05; Mo(s) 2.05 1.68 -0.11; O(l) 2.47 4.27 1.64; H(l) 2.14 -2.06 2.92; H(l) -3.72 0.80 2.95"}, "notes": ["Some of the clean face's values are from a cell of another width."], "run_times": ["a search for a fragment's layers with the learned potential PET-MAD (212 atoms): 4,289 s on 16 vCPUs (AMD EPYC).", "anneals by molecular dynamics, and relaxations with a learned potential, and not DFT (156 atoms): 136 s on one shared H100.", "relaxations with a learned potential, and not DFT, 2 runs (156 to 168 atoms): 2 to 3 s each on one shared H100.", "rev-vdW-DF2 relaxation of a slab in our DFT code, 10 runs (156 to 168 atoms): 238 to 811 s each on 16 vCPUs (AMD EPYC, Intel Xeon).", "a run of our DFT code that needed more memory, 3 runs (156 to 168 atoms): 304 to 914 s each on 16 vCPUs (AMD EPYC, Intel Xeon).", "rev-vdW-DF2 single point on a slab in our DFT code, with a search for lower electronic states, 3 runs (156 to 168 atoms): 270 to 485 s each on 32 vCPUs (AMD EPYC).", "a search for a fragment's poses with the learned potential PET-MAD (112 atoms): 461 s on 16 vCPUs (AMD EPYC).", "a search for a fragment's poses among spectators with the learned potential PET-MAD (168 atoms): 1,193 s on 16 vCPUs (Intel Xeon).", "r²SCAN+rVV10 single point on a slab in our DFT code, with a search for lower electronic states, 2 runs (156 to 168 atoms): 420 to 551 s each on 16 vCPUs (AMD EPYC).", "optB88-vdW single point on a slab in our DFT code, with a search for lower electronic states, 2 runs (156 to 168 atoms): 179 to 181 s each on 16 vCPUs (AMD EPYC).", "RPBE single point on a slab in our DFT code, with a search for lower electronic states, 2 runs (156 to 168 atoms): 120 to 149 s each on 16 vCPUs (AMD EPYC).", "rev-vdW-DF2 single point on a slab in our DFT code, with a search for lower electronic states (156 atoms): 78 s on 16 vCPUs (AMD EPYC).", "rev-vdW-DF2 force constants of an adsorbate by finite differences in our DFT code, 2 runs (168 atoms): 1,384 to 2,129 s each on 16 vCPUs (AMD EPYC, Intel Xeon)."]}